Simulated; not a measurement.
{"formula": "WSb2O6", "space_group": "P-1", "property": "point defect", "of": {"defect": "C on O's site", "site": ["O", "2i", 0.0246, 0.7439, 0.9432]}, "method": {"name": "HSE06 supercell at one k-point, with the atoms held where r²SCAN left them after a search in PBEsol, and corrected for its size", "program": "VASP 6.6.1, with our DFT code for the band gap and the permittivities, and pydefect 0.10.1 for the correction"}, "notes": ["In such a compound of W, HSE06's gap may be too wide as well as too narrow, and the levels' depths err with it.", "The remaining notes are on the crystal's structure and ground state.", "The gap in r²SCAN is typically 20 to 30% too narrow, by our tests."], "caution": "Some of these results are doubtful; see the notes after them.", "values": {"host_band_gap_eV": 2.44, "stable_charges": null, "transition_levels": [{"charges": "+4/+3", "above_valence_band_eV": 1.83, "below_conduction_band_eV": 0.61}, {"charges": "+3/-2", "above_valence_band_eV": null, "below_conduction_band_eV": null}]}, "structure": {"cell": {"a": 7.471, "b": 7.501, "c": 10.252, "alpha": 70.81, "beta": 71.17, "gamma": 83.31}, "sites": [["W", "2i", 0.2277, 0.2714, 0.0107], ["W", "2i", 0.2681, 0.7734, -0.0002], ["Sb", "2i", 0.0683, 0.1255, 0.671], ["Sb", "2i", 0.1279, 0.5683, 0.6682], ["Sb", "2i", 0.3787, 0.9235, 0.3335], ["Sb", "2i", 0.425, 0.374, 0.3319], ["O", "2i", 0.0246, 0.7439, 0.9432], ["O", "2i", 0.0895, 0.7337, 0.1866], ["O", "2i", 0.1241, 0.8023, 0.434], ["O", "2i", 0.1942, 0.3774, 0.5635], ["O", "2i", 0.2424, 0.0895, 0.1852], ["O", "2i", 0.2504, 0.4747, 0.0599], ["O", "2i", 0.2453, 0.0253, 0.9435], ["O", "2i", 0.2659, 0.4031, 0.813], ["O", "2i", 0.3079, 0.1173, 0.4354], ["O", "2i", 0.3833, 0.69, 0.5626], ["O", "2i", 0.4011, 0.7576, 0.8147], ["O", "2i", 0.4749, 0.7541, 0.0577]], "relaxed_in": "r²SCAN", "starting_structure": "a calculated one from the Materials Cloud three-dimensional crystals database, as copied in the data set Massive Atomic Diversity"}, "ground_state": {"method": "r²SCAN", "program": "our DFT code", "energy_above_hull_meV_per_atom": 0, "magnetic_order": "none"}, "notes_on_the_results": {"notes": ["Charges from +4 to −2 were calculated, in a supercell of 72 atoms whose images lie 10.0 Å apart. There, at one mean-value k-point, away from Γ, VASP relaxed 29 defect structures with PBEsol, and then, with r²SCAN, the best at each charge that the defect held. A relaxation stops, often at its first step in the second functional, once it is predicted to gain under 4 meV more in the first or 8 meV in the second, and that gain is counted. One that runs out of steps may have up to 50 meV left. The size correction (after Kumagai and Oba) uses a static permittivity of 19 to 76 by axis. Of three sites it is on the one that is lowest at a charge of −2, by 0.27 and 0.27 eV in PBEsol. Its other charges were started only there, and on another site its levels may differ. Of the twelve sites that O has, only three were calculated.", "VASP then ran HSE06 on seven of the defect's structures and on the perfect cell, with the atoms held. Those are the states that were stable in r²SCAN or might become so, and the hybrid hasn't tested any other charge. The valence-band top is the perfect cell's highest level, moved by r²SCAN's step from its k-point to the true top, and the gap of 2.4 eV is HSE06's by our DFT code. These values leave out spin–orbit coupling, which narrows the ground state's gap by 0.02 eV.", "As the Fermi level rises through the gap, the defect's charge seems to go from +4 to +3, then −2. (+4/+3) lies 1.83 eV above the valence-band top and 0.61 eV below the conduction-band bottom. (+3/−2) isn't settled: at a charge of 0, a further electron may well be held like the one before it, but this method can't show by how much. The charge of −2 may not be stable at all, since the state at a charge of 0 may lie lower.", "Counting from the valence-band top, the study from r²SCAN's energies, in the same gap, has (+4/−2) unsettled at 1.83 eV.", "At a charge of −2, it has 2 W at 1.85 to 1.91 Å, where O had 2 W at 1.80 to 2.14 Å. At a charge of +3, with one unpaired electron and 42% of the atoms' spin on one W, it has 2 O at 1.28 Å, where O had 2 W at 1.80 to 2.14 Å (of which 2 W are now 2.12 to 2.93 Å away), and lies 1.6 Å off the site, and one O atom has moved 1.0 Å towards the defect's site. At a charge of +4, it has 2 O at 1.28 Å, where O had 2 W at 1.80 to 2.14 Å (of which 2 W are now 2.12 to 2.93 Å away), and lies 1.6 Å off the site, and one O atom has moved 1.0 Å towards the defect's site.", "At a charge of +4, HSE06 leaves a force of 1.5 eV/Å, net of any in the perfect cell, on an atom, so that state might gain up to some tenths of an eV by relaxing.", "These further numbers aren't settled. By HSE06's own states, at +4, +3, +2, +1, −1 and −2, (+3/−2) lies 0.45 eV below the conduction-band bottom.", "No charge more positive than +4 was calculated, though it may reach one, so a level may be missing. Only the nearest neighbours are listed, so longer bonds may be left out."], "on_the_method": {"known_error": "Only two deep acceptors' levels were checked, which were 0.06 and 0.13 eV deeper than measured."}}, "run_times": {"this_property": ["Our DFT code, r²SCAN single point (36 atoms, 18 k-points): 23 s on 4 vCPUs (Intel Xeon 6975P-C).", "Our DFT code, HSE06 single point (36 atoms, 18 k-points): 93 s on 32 vCPUs (AMD EPYC).", "Our DFT code, r²SCAN single point with band energies (36 atoms, 45 k-points, bands at 4 k-points): 56 s on 4 vCPUs (Intel Xeon 6975P-C).", "Our DFT code, r²SCAN DFPT Γ-point phonons, permittivity and Born charges with their ground state (36 atoms, 40 k-points, further k-points of its own for the field's response): 6.6 min on 16 vCPUs (AMD EPYC).", "Our DFT code, r²SCAN DFPT Γ-point phonons with their ground state (36 atoms, 140 k-points): 23 min on 16 vCPUs (AMD EPYC).", "pydefect, finite-size charge corrections, 40 runs: 1 to 4 s each on 4 vCPUs, summing to 68 s.", "Its runs, timed or not, include those on the perfect crystal, and the semilocal search for the defect's structures."]}}